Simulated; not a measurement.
{"material": "P4₂/mnm MoO₂(100) on P6₃/mmc Zn(0001)", "family": "joints between two conductors", "design": {"substrate": "Zn", "film": "MoO2 P4_2/mnm", "fit": 1}, "method": "One abrupt interface between two stoichiometric slabs in vacuum, at 0 K, with the film strained to the substrate. Indices are on the axes of each space group's standard setting. Each crystal was relaxed beforehand in r²SCAN+rVV10 in VASP. The learned potential PET-MAD ranked its faces and endings, and with D3 chose the arrangement, and but for magnetic metals and some other magnets set the film's thinning and inner displacements and each slab's far face, which DFT holds as they are. r²SCAN+rVV10 in our DFT code (PAW, 480 eV, dipole correction) relaxed up to 6 Å on each side of the interface, and the same atoms of each slab alone, for up to three pairs of endings. The values are those of the pair with the highest work of separation less the cost of its two cuts, which is the potential's less what the bare slabs gain in DFT.", "check_against_measurements": {"summary": "The works were compared with published values for 30 pairs. The 6 pairs of solid elements, whose values rest on estimated surface energies, were 0.27 J/m² off (root mean square), but the 24 of a metal on a carbide, nitride or boride, mostly measured as liquid drops and then raised by 28% (the median by which the solid metals' calculated surface energies exceed their liquids' measured surface tensions), were 1.3 J/m² too high on average, and their differences hardly beat predicting none (1.15 against 1.26 J/m²). The work functions of 41 faces, nearly all of elements, were 0.31 eV off, and 0.11 eV too low on average. Works between other compounds, and the distance, are unchecked. About a fifth of the library was added after this comparison: most of its magnets, ordered alloys and semimetals, every crystal of over 24 atoms, and those with Pr, Nd or a noble gas.", "properties": {"work of separation": {"bar": "missed, with an error in a change of 1.18 J/m², against a bar of 0.45 and 1.44 for predicting no change", "least_change_taken_as_resolved": "1.45 J/m²"}, "contact potential": {"bar": "missed, with an error in a change of 0.41 eV, against a bar of 0.30 and 0.82 for predicting no change", "least_change_taken_as_resolved": "0.45 eV"}}}, "warnings": ["MoO₂ is taken to have no magnetic order, and so has no spin here, whether or not r²SCAN would give it a moment.", "Nothing tests how far the two crystals would react in time, or whether this interface could be grown. Other faces, endings or oxygen contents can give very different values."], "substrate": {"formula": "Zn", "space_group": "P6_3/mmc", "lattice_lengths_A": [2.628, 2.628, 4.727], "face": "(0001)", "cells_in_the_ending": 1, "outer_planes_before_relaxing": "Zn, Zn at 2.4 Å", "bare_work_function_eV": 4.26}, "film": {"formula": "MoO2", "space_group": "P4_2/mnm", "lattice_lengths_A": [4.912, 4.912, 2.706], "face": "(100)", "cells_in_the_ending": 1, "outer_planes_before_relaxing": "O, Mo at 1.1 Å, O at 2.1 Å, O at 2.5 Å", "on_the_relaxed_bare_face": "each element's outermost atom lies at a depth of 0.0 Å for O and 1.3 Å for Mo", "note": "The lattice lengths are the unstrained crystal's, and the bare levels the strained film's.", "bare_work_function_eV": 6.19}, "fit": "6 cells of MoO₂(100) on 13 of Zn(0001), with [013] along [7-5-20], in 77.7 Å² and 155 atoms; the film is strained by +1.1% and −3.6% in the plane and +1.9% along its normal", "values": {"work_of_separation_J_per_m2": 0.67, "shortest_distance_across_A": 2.14, "contact_potential_eV": 1.94}, "standard_errors": {}, "definitions": {"work_of_separation_J_per_m2": "The energy to part the interface into two relaxed slabs, with the film still strained.", "shortest_distance_across_A": "The shortest distance between an atom of the substrate and one of the film.", "contact_potential_eV": "The film's work function less the substrate's, on the bare faces that join."}, "search": ["the learned potential PET-MAD, with D3's dispersion, relaxed 32 placings, and has a work of separation of 0.53 J/m² for this one", "Zn ends, before relaxing and in one cell of its face, in Zn, Zn at 2.4 Å", "MoO₂ ends, before relaxing and in one cell of its face, in O, Mo at 1.1 Å, O at 2.1 Å, O at 2.5 Å"], "other_endings": [], "bonding": "shortest distance across 2.14 Å (O–Zn, the film's atom first); contacts within 1.17 times their covalent radii and 0.7 Å of both atoms' shortest: O–Zn 6.4 per nm² at 2.14–2.18 Å", "structure": {"cell_A": [[-2.628, 9.103, 0.0], [-6.569, -6.827, 0.0], [0.0, 0.0, 38.4]], "symbols": "Zn Zn Zn Zn Zn Zn Zn Zn Zn Zn Zn Zn Zn Zn Zn Zn Zn Zn Zn Zn Zn Zn Zn Zn Zn Zn Zn Zn Zn Zn Zn Zn Zn Zn Zn Zn Zn Zn Zn Zn Zn Zn Zn Zn Zn Zn Zn Zn Zn Zn Zn Zn Zn Zn Zn Zn Zn Zn Zn Zn Zn Zn Zn Zn Zn O Mo O O Mo O O Mo O O Mo O O Mo O O Mo O O Mo O O Mo O O Mo O O Mo O O Mo O O Mo O O Mo O O Mo O O Mo O O Mo O O Mo O O Mo O O Mo O O Mo O O Mo O O Mo O O Mo O O Mo O O Mo O O Mo O O Mo O O Mo O O Mo O O Mo O", "substrate_atoms": 65, "positions_from_the_learned_potential_A": [[-3.95, -3.79, 6.99], [-5.26, -3.04, 9.37], [-3.94, -3.79, 11.67], [-5.25, -3.03, 14.13], [-4.14, -3.57, 16.72], [-5.26, -1.52, 6.99], [-6.57, -0.76, 9.37], [-5.26, -1.52, 11.67], [-6.6, -0.75, 13.97], [-5.21, -1.26, 16.16], [-6.58, 0.76, 6.99], [-7.89, 1.52, 9.37], [-6.57, 0.76, 11.67], [-7.89, 1.52, 14.02], [-6.53, 0.92, 16.24], [-2.64, -1.52, 6.99], [-3.95, -0.76, 9.37], [-2.63, -1.52, 11.67], [-3.92, -0.74, 13.85], [-2.64, -1.38, 16.23], [-3.95, 0.76, 6.99], [-5.26, 1.52, 9.37], [-3.94, 0.76, 11.67], [-5.19, 1.52, 13.94], [-4.05, 0.96, 17.03], [-5.26, 3.03, 6.99], [-6.57, 3.79, 9.37], [-5.26, 3.03, 11.67], [-6.53, 3.79, 14.05], [-5.47, 3.28, 17.0], [-1.32, 0.76, 6.99], [-2.63, 1.52, 9.37], [-1.31, 0.76, 11.67], [-2.63, 1.37, 14.72], [-1.25, 0.7, 16.97], [-2.64, 3.03, 6.99], [-3.95, 3.79, 9.37], [-2.63, 3.03, 11.67], [-3.94, 3.76, 14.01], [-2.71, 3.3, 16.4], [-3.95, 5.31, 6.99], [-5.26, 6.07, 9.37], [-3.94, 5.31, 11.67], [-5.26, 6.06, 13.94], [-4.09, 5.41, 16.3], [-7.89, 3.03, 6.99], [-6.57, -5.31, 9.37], [-7.88, 3.03, 11.67], [-6.6, -5.32, 13.89], [-7.97, 3.08, 16.23], [-6.58, -3.79, 6.99], [-1.32, 3.79, 9.37], [-6.57, -3.79, 11.67], [-1.35, 3.76, 13.93], [-6.73, -3.86, 16.19], [-7.89, -1.52, 6.99], [-2.63, 6.07, 9.37], [-7.88, -1.52, 11.67], [-2.61, 6.05, 14.11], [-7.64, -1.6, 17.08], [-2.64, 7.59, 6.99], [-1.32, -0.76, 9.37], [-2.63, 7.59, 11.67], [-1.3, -0.75, 13.94], [-2.56, 7.49, 16.68], [-6.36, -1.0, 31.41], [-7.51, -0.23, 30.09], [-4.06, 1.39, 29.27], [-6.63, 0.69, 28.75], [-4.9, 0.52, 27.63], [-5.13, 2.25, 26.66], [-5.79, -0.41, 26.22], [-7.52, -0.23, 25.17], [-4.03, 1.47, 24.14], [-6.68, 0.67, 23.71], [-5.0, 0.6, 22.69], [-5.05, 2.26, 21.57], [-5.83, -0.42, 21.07], [-7.65, -0.23, 20.27], [-3.84, 1.48, 18.95], [-3.08, 2.41, 31.41], [-4.23, 3.18, 30.09], [-7.34, -2.03, 29.27], [-3.35, 4.1, 28.75], [-1.62, 3.93, 27.63], [-1.84, 5.67, 26.66], [-2.5, 3.0, 26.22], [-4.23, 3.18, 25.17], [-7.25, -1.96, 24.14], [-3.3, 4.14, 23.62], [-1.49, 3.87, 22.7], [-1.93, 5.64, 21.62], [-2.41, 3.02, 21.16], [-4.12, 3.04, 20.17], [-6.97, -1.59, 19.0], [-4.39, -2.9, 31.41], [-5.54, -2.13, 30.09], [-2.09, -0.51, 29.27], [-4.66, -1.21, 28.75], [-2.93, -1.38, 27.63], [-3.16, 0.36, 26.66], [-3.82, -2.31, 26.22], [-5.55, -2.13, 25.17], [-2.0, -0.45, 24.13], [-4.61, -1.17, 23.63], [-2.81, -1.44, 22.7], [-3.23, 0.32, 21.67], [-3.71, -2.25, 21.09], [-5.44, -2.22, 20.18], [-1.46, 0.19, 18.93], [-1.11, 0.51, 31.41], [-2.26, 1.29, 30.09], [-5.37, -3.92, 29.27], [-1.38, 2.21, 28.75], [-6.22, -4.79, 27.63], [-6.44, -3.06, 26.66], [-0.53, 1.11, 26.22], [-2.26, 1.29, 25.17], [-5.33, -3.83, 24.13], [-1.41, 2.2, 23.73], [-6.3, -4.7, 22.69], [-6.38, -3.05, 21.54], [-0.54, 1.11, 21.13], [-2.4, 1.28, 20.29], [-4.62, -3.27, 18.72], [-5.05, 4.31, 31.41], [-6.2, 5.08, 30.09], [-2.75, 6.7, 29.27], [-5.32, 6.0, 28.75], [-3.59, 5.83, 27.63], [-3.81, 7.56, 26.66], [-4.48, 4.9, 26.22], [-6.21, 5.08, 25.17], [-2.71, 6.79, 24.12], [-5.36, 5.97, 23.71], [-3.69, 5.91, 22.67], [-3.77, 7.58, 21.54], [-4.5, 4.9, 21.04], [-6.32, 5.07, 20.26], [-8.65, 0.53, 18.76], [-8.33, 0.89, 31.41], [-2.92, 8.49, 30.09], [-6.03, 3.28, 29.27], [-8.6, 2.58, 28.75], [-6.87, 2.41, 27.63], [-7.1, 4.15, 26.66], [-7.76, 1.49, 26.22], [-2.92, 8.49, 25.17], [-5.94, 3.35, 24.14], [-8.54, 2.63, 23.64], [-6.73, 2.36, 22.7], [-7.17, 4.14, 21.64], [-7.63, 1.56, 21.09], [-2.8, 8.45, 20.22], [-5.62, 3.68, 19.01]], "relaxed_positions_A": [[-3.95, -3.79, 6.99], [-5.26, -3.04, 9.37], [-3.94, -3.79, 11.67], [-5.28, -3.04, 13.99], [-4.1, -3.74, 16.82], [-5.26, -1.52, 6.99], [-6.57, -0.76, 9.37], [-5.26, -1.52, 11.67], [-6.61, -0.75, 13.98], [-5.26, -1.47, 16.26], [-6.58, 0.76, 6.99], [-7.89, 1.52, 9.37], [-6.57, 0.76, 11.67], [-7.92, 1.5, 13.97], [-6.57, 0.76, 16.31], [-2.64, -1.52, 6.99], [-3.95, -0.76, 9.37], [-2.63, -1.52, 11.67], [-3.95, -0.75, 13.94], [-2.66, -1.55, 16.37], [-3.95, 0.76, 6.99], [-5.26, 1.52, 9.37], [-3.94, 0.76, 11.67], [-5.26, 1.53, 13.97], [-4.01, 0.81, 16.96], [-5.26, 3.03, 6.99], [-6.57, 3.79, 9.37], [-5.26, 3.03, 11.67], [-6.59, 3.79, 14.02], [-5.39, 3.1, 16.82], [-1.32, 0.76, 6.99], [-2.63, 1.52, 9.37], [-1.31, 0.76, 11.67], [-2.66, 1.51, 14.0], [-1.37, 0.66, 16.81], [-2.64, 3.03, 6.99], [-3.95, 3.79, 9.37], [-2.63, 3.03, 11.67], [-3.98, 3.79, 14.01], [-2.7, 3.01, 16.35], [-3.95, 5.31, 6.99], [-5.26, 6.07, 9.37], [-3.94, 5.31, 11.67], [-5.28, 6.06, 13.95], [-3.99, 5.28, 16.4], [-7.89, 3.03, 6.99], [-6.57, -5.31, 9.37], [-7.88, 3.03, 11.67], [-6.6, -5.33, 13.93], [-7.98, 2.97, 16.31], [-6.58, -3.79, 6.99], [-1.32, 3.79, 9.37], [-6.57, -3.79, 11.67], [-1.35, 3.8, 13.97], [-6.66, -3.88, 16.26], [-7.89, -1.52, 6.99], [-2.63, 6.07, 9.37], [-7.88, -1.52, 11.67], [-2.65, 6.07, 14.02], [-7.82, -1.65, 16.9], [-2.64, 7.59, 6.99], [-1.32, -0.76, 9.37], [-2.63, 7.59, 11.67], [-1.33, -0.76, 14.04], [-2.6, 7.45, 16.77], [-6.52, -1.32, 31.41], [-7.67, -0.55, 30.1], [-4.22, 1.07, 29.28], [-6.79, 0.37, 28.75], [-5.06, 0.2, 27.63], [-5.28, 1.93, 26.66], [-5.95, -0.73, 26.23], [-7.68, -0.55, 25.17], [-4.18, 1.14, 24.15], [-6.82, 0.33, 23.69], [-5.13, 0.32, 22.69], [-5.17, 2.05, 21.64], [-5.85, -0.57, 20.96], [-7.7, -0.56, 20.29], [-3.73, 1.51, 18.97], [-3.23, 2.09, 31.41], [-4.39, 2.86, 30.1], [-7.5, -2.35, 29.28], [-3.5, 3.78, 28.75], [-1.77, 3.61, 27.63], [-2.0, 5.35, 26.66], [-2.66, 2.68, 26.23], [-4.39, 2.87, 25.17], [-7.42, -2.3, 24.15], [-3.46, 3.82, 23.58], [-1.63, 3.56, 22.68], [-2.0, 5.35, 21.66], [-2.49, 2.8, 20.94], [-4.36, 2.89, 20.25], [-6.99, -1.7, 18.87], [-4.55, -3.22, 31.41], [-5.7, -2.45, 30.1], [-2.25, -0.83, 29.28], [-4.82, -1.53, 28.75], [-3.09, -1.7, 27.63], [-3.31, 0.04, 26.66], [-3.97, -2.63, 26.23], [-5.7, -2.44, 25.17], [-2.17, -0.79, 24.15], [-4.78, -1.49, 23.59], [-2.95, -1.78, 22.69], [-3.31, 0.02, 21.69], [-3.82, -2.52, 20.97], [-5.65, -2.4, 20.19], [-1.56, -0.02, 18.89], [-1.26, 0.19, 31.41], [-2.41, 0.97, 30.1], [-5.53, -4.24, 29.28], [-1.53, 1.89, 28.75], [-6.37, -5.11, 27.63], [-6.6, -3.38, 26.66], [-0.69, 0.79, 26.23], [-2.42, 0.97, 25.17], [-5.48, -4.16, 24.15], [-1.56, 1.86, 23.69], [-6.44, -4.97, 22.69], [-6.49, -3.26, 21.6], [-0.56, 0.99, 20.98], [-2.43, 0.95, 20.32], [-4.79, -3.58, 18.85], [-5.2, 3.99, 31.41], [-6.36, 4.76, 30.1], [-2.9, 6.38, 29.28], [-5.47, 5.68, 28.75], [-3.75, 5.51, 27.63], [-3.97, 7.24, 26.66], [-4.63, 4.58, 26.23], [-6.36, 4.76, 25.17], [-2.86, 6.46, 24.14], [-5.5, 5.63, 23.69], [-3.81, 5.64, 22.68], [-3.87, 7.36, 21.61], [-4.52, 4.77, 20.94], [-6.37, 4.74, 20.29], [-8.84, 0.25, 18.89], [-8.49, 0.57, 31.41], [-3.07, 8.17, 30.1], [-6.19, 2.96, 29.28], [-8.76, 2.27, 28.75], [-7.03, 2.09, 27.63], [-7.25, 3.83, 26.66], [-7.92, 1.17, 26.23], [-3.08, 8.18, 25.17], [-6.11, 3.0, 24.15], [-8.72, 2.31, 23.59], [-6.9, 2.03, 22.7], [-7.25, 3.84, 21.68], [-7.74, 1.29, 20.98], [-3.01, 8.26, 20.25], [-5.59, 3.55, 18.9]], "largest_force_eV_per_A": 0.066}, "run_times": ["structure search with the learned potential PET-MAD and D3 (155 atoms): 374 s on 16 vCPUs (AMD EPYC).", "r²SCAN+rVV10 relaxation of a slab in our DFT code, 4 runs (65 to 155 atoms): 30 to 1,199 s each on 16 vCPUs (Intel Xeon).", "r²SCAN+rVV10 single point of a slab in our DFT code, 3 runs (65 to 155 atoms): 69 to 457 s each on 16 vCPUs (Intel Xeon)."]}